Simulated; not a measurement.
{"formula": "HfPtSi", "space_group": "Pnma", "property": "core-level shift in X-ray photoemission", "of": {"line": "Pt 4f", "reference": "platinum, in space group 225"}, "method": {"name": "r²SCAN without spin–orbit coupling, with a core electron lifted to the Fermi level on one atom in a supercell of 48 atoms, and the valence electrons relaxed (ΔSCF). Our own script subtracts the reference crystal's result", "program": "VASP 6.6.1", "known_error": "In our tests on 43 lines of metals it missed the measured shifts by 0.3 eV on average, and Pd's and Pt's in intermetallics were about 0.6 too high."}, "notes": ["A positive shift is a higher binding energy than the reference's. The initial-state part is from the level's depth in the ground state, and the screening part is positive where the hole is screened less well than in the reference. Satellites, vibrations and surfaces are left out.", "The level's depth is from the crystal's own cell, and the screening part from two runs of the supercell with the same settings, with the hole and without. There the hole's atom is a species of its own, and the others may have softer PAW files.", "The reference was calculated at its measured structure."], "caution": "Some of these results are doubtful; see the notes after them.", "structure": {"cell": {"a": 6.565, "b": 3.887, "c": 7.524}, "sites": [["Hf", "4c", 0.0251, 0.25, 0.177], ["Pt", "4c", 0.145, 0.25, 0.5656], ["Si", "4c", 0.2611, 0.25, 0.8776]], "relaxed_in": "r²SCAN", "starting_structure": "a measured one from the Crystallography Open Database"}, "values": {"binding_energy_from_the_fermi_level_eV": 72.83, "binding_energy_shift_eV": 1.76, "initial_state_part_eV": 0.96, "screening_part_eV": 0.8, "counted_from": "the Fermi level", "reference_counted_from": "the Fermi level"}, "ground_state": {"method": "r²SCAN", "program": "our DFT code", "energy_above_hull_meV_per_atom": 0, "magnetic_order": "none"}, "notes_on_the_results": {"notes": ["The supercell has few carriers with which to screen the hole, and its Fermi level rises by 0.2 eV, so the energy may be too high by up to that much."]}, "run_times": {"this_property": ["VASP, r²SCAN ground state with its core levels, 2 runs: 17 s (1 atom, 24×24×24 k-mesh) and 3.5 min (12 atoms, 480 k-points) on 16 vCPUs (AMD EPYC).", "VASP, r²SCAN ΔSCF core-level binding energy from a ground state and a core-hole run, 2 runs: 4.8 min (27 atoms, 4×4×4 k-mesh) and 12 min (48 atoms, 32 k-points) on 16 vCPUs (AMD EPYC).", "Together these used 5.4 vCPU-hours.", "Its runs, timed or not, include those on its reference."]}}